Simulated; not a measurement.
{"material": "amorphous Zr₀.₇P₀.₃O₁.₃₁N₀.₅₆ on monolayer WSe₂", "family": "amorphous insulators on monolayer channels", "design": {"channel": "WSe2", "host": "Zr", "guest": "P", "share": 0.3, "nitrogen": 0.3}, "what": "one cell of amorphous Zr₀.₇P₀.₃O₁.₃₁N₀.₅₆", "formula": "Zr26N21O48P11", "method": "Quenched from the melt with the learned potential PET-MAD, which also gave the vibrations, and relaxed with its cell in r²SCAN (our DFT code). The gap with vibrations is from one snapshot, so its difference from the gap at rest is noisy. A gap is at Γ. It passes over one filled level for every 20 anions, and up to as many empty ones that are spread over fewer than ten atoms. The optical permittivity is from r²SCAN in VASP.", "check_against_measurements": {"summary": "This method failed its check, against 20 barriers for holes by photoemission on MoS₂ and WS₂ of one or more layers. A change of insulator was 1.31 eV off (root mean square), where 0.5 was allowed and predicting no change gives 1.28. The values were 1.0 eV off, and the worst, one each of TiO₂ and ZnO, 2.5 eV. Three changes of channel on silica were 0.95 eV off, against 0.57. Six conduction edges by internal photoemission were from 0.4 eV too low to 1.4 eV too high. These figures are from before hydrogen was tethered to the anions in the melt. The channel's gap, which the barrier for electrons subtracts, is unchecked, as are the density, the permittivity and the bonds.", "properties": {}}, "caveats": ["By our own rule, a cell is partly crystallised if its cations' strongest Bragg peak is over half a perfect crystal's. Glassy ones have 0.15 to 0.4 of it, and some lie between.", "The hybrid's gaps of these glasses can miss those of real films by about 2 eV either way. Silica's is 9.9 eV against a measured 8.9 (Afanas'ev and Stesmans, 2000)."], "quench_ps": 13.8, "partly_crystallised": false, "density_g_cm3": 4.506, "optical_permittivity_zz": 4.551, "gap_ev": {"r2scan": 3.329, "hse06": 3.897, "dielectric_dependent_pbe0": 4.401, "dielectric_dependent_pbe0_with_vibrations": 4.612}, "cations": {"P": {"anions_around": 4.0, "median_bond_angstrom": 1.598}, "Zr": {"anions_around": 6.269, "median_bond_angstrom": 2.156}}, "largest_force_left_ev_angstrom": 0.048, "structure_from_learned_potential": {"lattice_angstrom": [[11.15, 0.0, 0.0], [0.0, 11.15, 0.0], [0.0, 0.0, 11.15]], "sites_fractional": [["P", 0.2057, 0.0036, 0.8098], ["O", 0.1467, 0.6812, 0.157], ["O", 0.1145, 0.5713, 0.6645], ["P", 0.7846, 0.2888, 0.7531], ["O", 0.0769, 0.2213, 0.2277], ["O", 0.9795, 0.0182, 0.5753], ["N", 0.5648, 0.1342, 0.3179], ["Zr", 0.223, 0.7243, 0.3111], ["O", 0.6766, 0.0027, 0.7834], ["O", 0.819, 0.6142, 0.4818], ["O", 0.3972, 0.7539, 0.2699], ["O", 0.2011, 0.965, 0.9475], ["O", 0.4958, 0.801, 0.6114], ["N", 0.4518, 0.5239, 0.4434], ["Zr", 0.8008, 0.0073, 0.6213], ["P", 0.5117, 0.8198, 0.3081], ["Zr", 0.1498, 0.7531, 0.63], ["O", 0.1162, 0.1435, 0.4238], ["P", 0.9375, 0.6366, 0.4028], ["Zr", 0.4107, 0.6367, 0.587], ["N", 0.4136, 0.4495, 0.0304], ["P", 0.4096, 0.3016, 0.0313], ["Zr", 0.5158, 0.085, 0.824], ["O", 0.1321, 0.885, 0.7651], ["O", 0.2931, 0.2699, 0.1042], ["O", 0.3021, 0.7237, 0.7226], ["O", 0.5084, 0.0719, 0.6464], ["Zr", 0.06, 0.1825, 0.6308], ["N", 0.5479, 0.6566, 0.0765], ["O", 0.1834, 0.894, 0.3014], ["N", 0.5175, 0.4785, 0.241], ["O", 0.9423, 0.847, 0.1021], ["Zr", 0.2348, 0.5369, 0.0501], ["Zr", 0.9746, 0.6652, 0.0918], ["N", 0.343, 0.9833, 0.7724], ["Zr", 0.7266, 0.3, 0.0602], ["O", 0.3969, 0.4851, 0.6945], ["N", 0.8802, 0.5484, 0.9573], ["N", 0.9508, 0.0383, 0.3166], ["Zr", 0.8678, 0.0091, 0.1542], ["P", 0.8034, 0.6082, 0.8537], ["O", 0.7533, 0.417, 0.2792], ["P", 0.5296, 0.5185, 0.0973], ["Zr", 0.5836, 0.0704, 0.1311], ["Zr", 0.0651, 0.9349, 0.428], ["Zr", 0.9353, 0.4261, 0.2672], ["O", 0.4644, 0.2876, 0.5649], ["Zr", 0.9485, 0.5011, 0.6096], ["N", 0.2353, 0.283, 0.5916], ["N", 0.1682, 0.4359, 0.905], ["Zr", 0.2136, 0.4282, 0.7288], ["Zr", 0.8098, 0.0826, 0.8855], ["Zr", 0.3597, 0.8124, 0.8782], ["O", 0.6421, 0.2739, 0.7471], ["Zr", 0.7194, 0.2311, 0.3706], ["O", 0.6425, 0.4554, 0.0478], ["N", 0.9151, 0.2691, 0.3867], ["O", 0.5161, 0.2538, 0.1063], ["O", 0.5996, 0.7299, 0.3614], ["O", 0.7979, 0.3986, 0.6681], ["N", 0.1355, 0.1196, 0.7773], ["O", 0.6835, 0.5555, 0.8087], ["N", 0.0193, 0.7517, 0.4514], ["N", 0.9006, 0.6274, 0.2637], ["N", 0.7451, 0.1542, 0.1836], ["O", 0.0316, 0.3588, 0.694], ["N", 0.8254, 0.3004, 0.8918], ["N", 0.4692, 0.9269, 0.3997], ["O", 0.6572, 0.3811, 0.4784], ["Zr", 0.3958, 0.9558, 0.5839], ["N", 0.8571, 0.172, 0.7121], ["O", 0.3765, 0.06, 0.2269], ["Zr", 0.6442, 0.5419, 0.385], ["O", 0.0553, 0.4836, 0.1151], ["O", 0.7385, 0.1044, 0.4918], ["O", 0.6459, 0.1515, 0.9607], ["O", 0.725, 0.9521, 0.0505], ["O", 0.4904, 0.9508, 0.9717], ["O", 0.603, 0.5922, 0.5926], ["O", 0.8993, 0.3298, 0.1072], ["O", 0.2978, 0.6827, 0.9742], ["O", 0.8761, 0.6292, 0.734], ["O", 0.2107, 0.9121, 0.5491], ["O", 0.4111, 0.2394, 0.9083], ["P", 0.4505, 0.0634, 0.352], ["Zr", 0.5738, 0.4106, 0.6373], ["O", 0.2899, 0.5277, 0.257], ["N", 0.3514, 0.1205, 0.4474], ["O", 0.754, 0.8363, 0.604], ["N", 0.3401, 0.3312, 0.3654], ["Zr", 0.0198, 0.893, 0.9321], ["O", 0.2628, 0.6848, 0.4929], ["Zr", 0.2545, 0.193, 0.2673], ["P", 0.3962, 0.4667, 0.3253], ["Zr", 0.987, 0.3974, 0.96], ["P", 0.0028, 0.1701, 0.339], ["N", 0.0079, 0.5093, 0.4318], ["O", 0.048, 0.7235, 0.9333], ["O", 0.7614, 0.7395, 0.8916], ["O", 0.5698, 0.8837, 0.1981], ["P", 0.3448, 0.2614, 0.5032], ["O", 0.9496, 0.0684, 0.0103], ["O", 0.8973, 0.9423, 0.8127], ["Zr", 0.6147, 0.8033, 0.0038], ["Zr", 0.6547, 0.7357, 0.699], ["O", 0.5295, 0.7655, 0.8405]]}, "structure_after_r2scan": {"lattice_angstrom": [[11.404, -0.107, -0.03], [-0.107, 10.974, -0.452], [-0.03, -0.452, 11.136]], "sites_fractional": [["P", 0.2013, 0.0007, 0.8104], ["O", 0.1544, 0.6733, 0.1616], ["O", 0.089, 0.5808, 0.6586], ["P", 0.7599, 0.2651, 0.7562], ["O", 0.0823, 0.2492, 0.2358], ["O", 0.9976, 0.0515, 0.564], ["N", 0.564, 0.148, 0.3268], ["Zr", 0.2439, 0.7232, 0.3095], ["O", 0.6355, 0.9409, 0.8143], ["O", 0.8136, 0.6375, 0.4636], ["O", 0.4101, 0.7556, 0.2661], ["O", 0.179, 0.9779, 0.9464], ["O", 0.4895, 0.8222, 0.62], ["N", 0.459, 0.5431, 0.4468], ["Zr", 0.8235, 0.0129, 0.5725], ["P", 0.5202, 0.8279, 0.3126], ["Zr", 0.1449, 0.7518, 0.6156], ["O", 0.1289, 0.1654, 0.4188], ["P", 0.9371, 0.645, 0.4013], ["Zr", 0.4206, 0.6483, 0.601], ["N", 0.4159, 0.4399, 0.0359], ["P", 0.4046, 0.2924, 0.0418], ["Zr", 0.496, 0.0696, 0.8426], ["O", 0.1171, 0.8866, 0.7559], ["O", 0.2866, 0.2728, 0.1105], ["O", 0.2814, 0.6913, 0.7282], ["O", 0.4914, 0.0872, 0.6708], ["Zr", 0.109, 0.1996, 0.6262], ["N", 0.5555, 0.6492, 0.0803], ["O", 0.1987, 0.8934, 0.3021], ["N", 0.5243, 0.4819, 0.2449], ["O", 0.9322, 0.8411, 0.0948], ["Zr", 0.2386, 0.5248, 0.052], ["Zr", 0.985, 0.6624, 0.0864], ["N", 0.3339, 0.96, 0.7808], ["Zr", 0.7338, 0.2934, 0.0589], ["O", 0.4162, 0.4986, 0.7031], ["N", 0.8845, 0.5443, 0.9418], ["N", 0.977, 0.0454, 0.2989], ["Zr", 0.8604, 0.0084, 0.1536], ["P", 0.7931, 0.5891, 0.8451], ["O", 0.7615, 0.4146, 0.2732], ["P", 0.5343, 0.5113, 0.1005], ["Zr", 0.5784, 0.0696, 0.1381], ["Zr", 0.0786, 0.9433, 0.4194], ["Zr", 0.9427, 0.4243, 0.2584], ["O", 0.4833, 0.3037, 0.5605], ["Zr", 0.9389, 0.4789, 0.6037], ["N", 0.2569, 0.3177, 0.5949], ["N", 0.1701, 0.4403, 0.8919], ["Zr", 0.2235, 0.4756, 0.7293], ["Zr", 0.7857, 0.0452, 0.8792], ["Zr", 0.3539, 0.7969, 0.8862], ["O", 0.6254, 0.2872, 0.7631], ["Zr", 0.7221, 0.2456, 0.3679], ["O", 0.6411, 0.4409, 0.0491], ["N", 0.9192, 0.2789, 0.3884], ["O", 0.5043, 0.2444, 0.1165], ["O", 0.6056, 0.7439, 0.3669], ["O", 0.8039, 0.3545, 0.664], ["N", 0.1589, 0.1254, 0.7708], ["O", 0.683, 0.5116, 0.8166], ["N", 0.0184, 0.7662, 0.456], ["N", 0.9202, 0.6266, 0.2577], ["N", 0.7418, 0.1571, 0.1847], ["O", 0.0354, 0.3558, 0.6936], ["N", 0.8263, 0.275, 0.8852], ["N", 0.4714, 0.9395, 0.4058], ["O", 0.6692, 0.4049, 0.4868], ["Zr", 0.3883, 0.9675, 0.5853], ["N", 0.7758, 0.1243, 0.7123], ["O", 0.381, 0.0633, 0.2327], ["Zr", 0.6494, 0.5541, 0.394], ["O", 0.0582, 0.476, 0.0985], ["O", 0.7612, 0.0923, 0.4428], ["O", 0.6357, 0.14, 0.9635], ["O", 0.7169, 0.9439, 0.0479], ["O", 0.4716, 0.9345, 0.9889], ["O", 0.6074, 0.6155, 0.6112], ["O", 0.9041, 0.324, 0.0928], ["O", 0.3053, 0.6699, 0.9859], ["O", 0.8533, 0.6075, 0.721], ["O", 0.2089, 0.9265, 0.5497], ["O", 0.3995, 0.2178, 0.9196], ["P", 0.4527, 0.0742, 0.3586], ["Zr", 0.5852, 0.4319, 0.6607], ["O", 0.2998, 0.5274, 0.261], ["N", 0.3546, 0.1338, 0.4545], ["O", 0.7455, 0.8533, 0.5842], ["N", 0.3517, 0.3395, 0.3676], ["Zr", 0.0123, 0.8876, 0.9276], ["O", 0.2712, 0.6947, 0.4944], ["Zr", 0.2569, 0.1983, 0.2723], ["P", 0.4065, 0.4748, 0.3278], ["Zr", 0.9854, 0.3884, 0.9409], ["P", 0.0122, 0.1846, 0.3379], ["N", 0.9959, 0.5172, 0.4352], ["O", 0.0649, 0.7236, 0.9375], ["O", 0.7442, 0.7211, 0.8828], ["O", 0.5772, 0.8898, 0.2063], ["P", 0.3629, 0.2821, 0.5063], ["O", 0.928, 0.0593, 0.0043], ["O", 0.8822, 0.9093, 0.8087], ["Zr", 0.6037, 0.793, 0.9998], ["Zr", 0.659, 0.7819, 0.7056], ["O", 0.5091, 0.737, 0.8392]]}, "run_times": ["r²SCAN and HSE06 on the channel in our DFT code, 2 runs (3 to 12 atoms): 24 to 45 s each on 16 vCPUs (AMD EPYC, Intel Xeon).", "melt, quench and vibrations of the glass with PET-MAD, 6 runs (106 atoms): 2,125 to 3,042 s each on 4 vCPUs (AMD EPYC).", "r²SCAN relaxation of the glass in our DFT code, 6 runs (106 atoms): 198 to 1,381 s each on 16 vCPUs (AMD EPYC, Intel Xeon).", "levels of the glass in our DFT code, once with HSE06 and twice with dielectric-dependent PBE0, 6 runs (106 atoms): 187 to 373 s each on 16 vCPUs (AMD EPYC).", "melt and quench of the film with PET-MAD, 16 runs (135 atoms): 894 to 3,313 s each on 4 vCPUs (AMD EPYC, Intel Xeon).", "relaxation of the sheet on the film with PET-MAD and D3, 16 runs (171 atoms): 545 to 846 s each on 4 vCPUs (AMD EPYC).", "r²SCAN+rVV10 relaxation of the stack in our DFT code, 16 runs (171 atoms): 83 to 213 s each on 16 vCPUs (AMD EPYC, Intel Xeon)."]}